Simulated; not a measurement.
{"material": "Pd(001) on SnO(001) (litharge structure)", "family": "metal films on ceramics with which they would react", "design": {"metal": "Pd(001)", "substrate": "SnO(001)"}, "interface": "Pd(001) on SnO(001) (litharge structure)", "metal_structure": "fcc", "model": "A clean film on a clean face, at 0 K. It is strained to a common cell with at least six of its atoms to a layer, and never to a smaller one or a multiple of that, even where the two lattices match, so it usually meets the face at many different sites. The work of adhesion is the work to part them, or twice the metal's surface energy if that is less. The contact angle follows from it by the Young–Dupré equation.", "method": "r²SCAN+rVV10 with PAW at 450 eV, in the DFT code. The learned potential PET-MAD searched for the face's reconstruction and the film's placing, and DFT relaxed the lowest that it found, with the ceramic's lower half held and the film's outer layers rigid. There is no dipole correction. Each material's crystal and surface energy, and an insulator's band edges, were calculated once beforehand, and aren't among this design's timed runs.", "check_against_measurements": {"summary": "This method failed its check. On 45 pairs that would react, changes in the work of adhesion were 1.3 J/m² from those of liquid drops, mostly read at second hand, where 0.45 was allowed and predicting none gives 0.94. Under half of the large changes had the right sign. The drops' works were divided by 0.78, for temperature. A real drop lies on the products of its reaction, while this film lies on the unreacted crystal. The angle was not scored, and the height and any barrier are unchecked.", "properties": {}}, "warnings": ["A barrier below about 1 eV may be no barrier at all, since r²SCAN's Fermi level stops near its own conduction edge, which lies up to 0.8 eV below HSE06's."], "caution": "Some of these results are doubtful; see the notes after them.", "work_of_adhesion_J_per_m2": 2.3, "work_to_part_J_per_m2": 2.3, "work_to_part_before_sides_relax_J_per_m2": 2.46, "work_to_part_by_PET_MAD_J_per_m2": 1.82, "given_back_as_sides_relax_J_per_m2": {"film": 0.08, "ceramic": 0.07}, "contact_angle_degrees": 84, "metal_surface_energy_J_per_m2": 2.1, "ceramic_surface_energy_mean_of_both_faces_J_per_m2": 0.26, "first_layer_above_highest_ceramic_atom_angstrom": 2.03, "first_layer_to_nearest_ceramic_atom": {"Pd–Sn": {"least_angstrom": 2.44, "mean_angstrom": 2.63, "film_atoms": 17, "film_atoms_near_the_least": 17, "near_means_within_angstrom": 0.35}, "Pd–O": {"least_angstrom": 3.29, "mean_angstrom": 3.46, "film_atoms": 17, "film_atoms_near_the_least": 16, "near_means_within_angstrom": 0.35}}, "in_the_top_angstrom_of_a_cell_of_the_bare_face": "1 Sn", "area_angstrom2": 129.5, "film_principal_strains": [0.0029, 0.0029], "angle_as_laid_between_film_shortest_in_plane_bond_and_face_shortest_repeat_degrees": 14.0, "k_mesh": [2, 2, 1], "electron_barrier_with_HSE06_edges_eV": 0.15, "ceramic_HSE06_gap_on_its_mesh_eV": 0.25, "barrier_range_over_the_middle_atoms_eV": 0.08, "barrier_definition": "The bulk's HSE06 conduction edge, lined up on the electrostatic potential at the slab's middle atoms, less the slab's r²SCAN+rVV10 Fermi level. The range is the span of those atoms' line-ups. That span is between single sites of a thin, relaxed slab, and isn't the mean's error. In 173 test designs the innermost atoms alone moved the mean by at most about 0.25 eV.", "bulk_HSE06_and_r2SCAN_edges_seconds_on_16_CPUs": 43, "crystals": ["SnO is indexed in P4/nmm, with a = 3.793 Å, c = 4.761 Å, as DFT relaxed it. It started from the Crystallography Open Database's entry 1100021, which PET-MAD relaxed first."], "structure_relaxed_by_PET_MAD": {"cell_angstrom": [[11.379, 0.0, 0.0], [0.0, 11.379, 0.0], [0.0, 0.0, 26.487]], "elements": ["Sn", "Sn", "Sn", "Sn", "Sn", "Sn", "Sn", "Sn", "Sn", "O", "O", "O", "O", "O", "O", "O", "O", "O", "O", "O", "O", "O", "O", "O", "O", "O", "O", "Sn", "Sn", "Sn", "Sn", "Sn", "Sn", "Sn", "Sn", "Sn", "Sn", "Sn", "Sn", "Sn", "Sn", "Sn", "Sn", "Sn", "Sn", "O", "O", "O", "O", "O", "O", "O", "O", "O", "O", "O", "O", "O", "O", "O", "O", "O", "O", "Sn", "Sn", "Sn", "Sn", "Sn", "Sn", "Sn", "Sn", "Sn", "Pd", "Pd", "Pd", "Pd", "Pd", "Pd", "Pd", "Pd", "Pd", "Pd", "Pd", "Pd", "Pd", "Pd", "Pd", "Pd", "Pd", "Pd", "Pd", "Pd", "Pd", "Pd", "Pd", "Pd", "Pd", "Pd", "Pd", "Pd", "Pd", "Pd", "Pd", "Pd", "Pd", "Pd", "Pd", "Pd", "Pd", "Pd", "Pd", "Pd", "Pd", "Pd", "Pd", "Pd", "Pd", "Pd", "Pd", "Pd", "Pd", "Pd", "Pd", "Pd", "Pd", "Pd", "Pd", "Pd", "Pd", "Pd", "Pd", "Pd", "Pd", "Pd", "Pd", "Pd", "Pd", "Pd", "Pd", "Pd"], "positions_angstrom": [[-0.0, 1.896, 5.5], [-0.0, 5.689, 5.5], [-0.0, 9.482, 5.5], [3.793, 1.896, 5.5], [3.793, 5.689, 5.5], [3.793, 9.482, 5.5], [7.586, 1.896, 5.5], [7.586, 5.689, 5.5], [7.586, 9.482, 5.5], [-0.0, 11.378, 6.658], [-0.0, 3.792, 6.658], [-0.0, 7.585, 6.658], [3.793, 11.378, 6.658], [3.793, 3.792, 6.658], [3.793, 7.585, 6.658], [7.586, 11.378, 6.658], [7.586, 3.792, 6.658], [7.586, 7.585, 6.658], [1.896, 1.896, 6.658], [1.896, 5.689, 6.658], [1.896, 9.482, 6.658], [5.689, 1.896, 6.658], [5.689, 5.689, 6.658], [5.689, 9.482, 6.658], [9.482, 1.896, 6.658], [9.482, 5.689, 6.658], [9.482, 9.482, 6.658], [1.896, 0.0, 7.811], [1.896, 3.793, 7.811], [1.896, 7.586, 7.811], [5.689, 0.0, 7.811], [5.689, 3.793, 7.811], [5.689, 7.586, 7.811], [9.482, 0.0, 7.811], [9.482, 3.793, 7.811], [9.482, 7.586, 7.811], [0.044, 1.906, 10.655], [-0.004, 5.612, 10.652], [-0.018, 9.511, 10.657], [3.82, 1.848, 10.654], [3.804, 5.739, 10.65], [3.76, 9.446, 10.655], [7.526, 1.891, 10.651], [7.594, 5.675, 10.709], [7.653, 9.461, 10.651], [11.384, 11.436, 11.825], [11.401, 3.742, 11.873], [11.368, 7.539, 11.73], [3.798, 11.297, 11.823], [3.807, 3.821, 11.73], [3.775, 7.606, 11.872], [7.586, 11.365, 11.813], [7.548, 3.769, 11.852], [7.632, 7.584, 11.851], [1.971, 1.885, 11.825], [1.895, 5.678, 11.813], [1.832, 9.468, 11.826], [5.654, 1.866, 11.873], [5.683, 5.717, 11.85], [5.729, 9.456, 11.732], [9.448, 1.894, 11.729], [9.497, 5.634, 11.855], [9.519, 9.492, 11.877], [1.902, 11.371, 12.834], [1.991, 3.849, 13.027], [1.808, 7.505, 13.012], [5.758, 11.27, 13.018], [5.61, 3.772, 12.919], [5.686, 7.648, 12.923], [9.413, 11.453, 13.022], [9.498, 3.694, 12.92], [9.566, 7.583, 12.924], [15.866, 12.039, 15.136], [13.267, 11.322, 15.282], [10.668, 10.623, 15.133], [7.96, 10.016, 14.973], [16.677, 9.33, 14.986], [15.284, 14.734, 14.98], [12.568, 13.926, 15.127], [9.871, 13.348, 14.98], [7.207, 12.648, 14.977], [14.577, 17.394, 14.967], [11.944, 16.638, 14.982], [9.264, 16.107, 15.204], [18.042, 15.329, 15.2], [13.986, 8.729, 15.141], [11.268, 19.306, 14.983], [8.492, 18.712, 15.194], [17.26, 17.936, 15.192], [17.634, 10.998, 17.04], [14.981, 10.304, 17.109], [12.246, 9.616, 17.108], [9.588, 8.988, 17.072], [6.899, 8.355, 17.087], [16.948, 13.667, 17.074], [14.292, 13.038, 17.108], [11.56, 12.35, 17.106], [8.908, 11.659, 17.037], [16.24, 16.339, 17.087], [13.6, 15.688, 17.037], [10.93, 15.005, 17.073], [8.258, 14.299, 17.088], [15.609, 19.024, 17.074], [12.94, 18.341, 17.039], [10.297, 17.698, 17.088], [7.578, 17.019, 17.135], [15.946, 11.996, 19.041], [13.269, 11.327, 19.041], [10.591, 10.657, 19.041], [7.914, 9.988, 19.041], [16.615, 9.319, 19.041], [15.276, 14.673, 19.041], [12.599, 14.004, 19.041], [9.922, 13.335, 19.041], [7.245, 12.665, 19.041], [14.607, 17.351, 19.041], [11.93, 16.681, 19.041], [9.253, 16.012, 19.041], [17.954, 15.343, 19.041], [13.938, 8.649, 19.041], [11.261, 19.358, 19.041], [8.583, 18.689, 19.041], [17.284, 18.02, 19.041], [17.619, 10.992, 20.987], [14.942, 10.323, 20.987], [12.265, 9.653, 20.987], [9.587, 8.984, 20.987], [6.91, 8.315, 20.987], [16.95, 13.669, 20.987], [14.272, 13.0, 20.987], [11.595, 12.331, 20.987], [8.918, 11.661, 20.987], [16.28, 16.347, 20.987], [13.603, 15.677, 20.987], [10.926, 15.008, 20.987], [8.249, 14.339, 20.987], [15.611, 19.024, 20.987], [12.934, 18.354, 20.987], [10.257, 17.685, 20.987], [7.579, 17.016, 20.987]]}, "structure_relaxed_by_DFT": {"cell_angstrom": [[11.379, 0.0, 0.0], [0.0, 11.379, 0.0], [0.0, 0.0, 26.487]], "elements": ["Sn", "Sn", "Sn", "Sn", "Sn", "Sn", "Sn", "Sn", "Sn", "O", "O", "O", "O", "O", "O", "O", "O", "O", "O", "O", "O", "O", "O", "O", "O", "O", "O", "Sn", "Sn", "Sn", "Sn", "Sn", "Sn", "Sn", "Sn", "Sn", "Sn", "Sn", "Sn", "Sn", "Sn", "Sn", "Sn", "Sn", "Sn", "O", "O", "O", "O", "O", "O", "O", "O", "O", "O", "O", "O", "O", "O", "O", "O", "O", "O", "Sn", "Sn", "Sn", "Sn", "Sn", "Sn", "Sn", "Sn", "Sn", "Pd", "Pd", "Pd", "Pd", "Pd", "Pd", "Pd", "Pd", "Pd", "Pd", "Pd", "Pd", "Pd", "Pd", "Pd", "Pd", "Pd", "Pd", "Pd", "Pd", "Pd", "Pd", "Pd", "Pd", "Pd", "Pd", "Pd", "Pd", "Pd", "Pd", "Pd", "Pd", "Pd", "Pd", "Pd", "Pd", "Pd", "Pd", "Pd", "Pd", "Pd", "Pd", "Pd", "Pd", "Pd", "Pd", "Pd", "Pd", "Pd", "Pd", "Pd", "Pd", "Pd", "Pd", "Pd", "Pd", "Pd", "Pd", "Pd", "Pd", "Pd", "Pd", "Pd", "Pd", "Pd", "Pd", "Pd", "Pd"], "positions_angstrom": [[-0.0, 1.896, 5.5], [-0.0, 5.689, 5.5], [-0.0, 9.482, 5.5], [3.793, 1.896, 5.5], [3.793, 5.689, 5.5], [3.793, 9.482, 5.5], [7.586, 1.896, 5.5], [7.586, 5.689, 5.5], [7.586, 9.482, 5.5], [-0.0, 11.378, 6.658], [-0.0, 3.792, 6.658], [-0.0, 7.585, 6.658], [3.793, 11.378, 6.658], [3.793, 3.792, 6.658], [3.793, 7.585, 6.658], [7.586, 11.378, 6.658], [7.586, 3.792, 6.658], [7.586, 7.585, 6.658], [1.896, 1.896, 6.658], [1.896, 5.689, 6.658], [1.896, 9.482, 6.658], [5.689, 1.896, 6.658], [5.689, 5.689, 6.658], [5.689, 9.482, 6.658], [9.482, 1.896, 6.658], [9.482, 5.689, 6.658], [9.482, 9.482, 6.658], [1.896, 0.0, 7.811], [1.896, 3.793, 7.811], [1.896, 7.586, 7.811], [5.689, 0.0, 7.811], [5.689, 3.793, 7.811], [5.689, 7.586, 7.811], [9.482, 0.0, 7.811], [9.482, 3.793, 7.811], [9.482, 7.586, 7.811], [0.033, 1.9, 10.329], [-0.014, 5.627, 10.308], [-0.016, 9.515, 10.329], [3.804, 1.854, 10.328], [3.796, 5.733, 10.305], [3.751, 9.459, 10.328], [7.528, 1.896, 10.307], [7.586, 5.681, 10.355], [7.634, 9.465, 10.306], [11.376, 11.427, 11.486], [11.384, 3.754, 11.514], [11.37, 7.545, 11.396], [3.795, 11.315, 11.483], [3.794, 3.823, 11.399], [3.775, 7.6, 11.515], [7.576, 11.367, 11.46], [7.56, 3.776, 11.49], [7.61, 7.586, 11.491], [1.951, 1.89, 11.482], [1.889, 5.679, 11.461], [1.84, 9.473, 11.485], [5.66, 1.88, 11.515], [5.679, 5.706, 11.487], [5.719, 9.463, 11.396], [9.44, 1.887, 11.398], [9.49, 5.656, 11.494], [9.505, 9.488, 11.514], [1.894, 11.374, 12.515], [1.981, 3.882, 12.718], [1.808, 7.479, 12.708], [5.778, 11.279, 12.709], [5.608, 3.776, 12.583], [5.675, 7.651, 12.584], [9.375, 11.452, 12.717], [9.491, 3.701, 12.584], [9.558, 7.592, 12.584], [15.884, 12.041, 14.798], [13.273, 11.345, 14.958], [10.659, 10.659, 14.793], [7.954, 10.039, 14.636], [16.666, 9.347, 14.654], [15.28, 14.741, 14.654], [12.584, 13.959, 14.791], [9.882, 13.359, 14.654], [7.216, 12.654, 14.636], [14.576, 17.405, 14.632], [11.961, 16.668, 14.641], [9.266, 16.104, 14.859], [18.029, 15.352, 14.854], [13.966, 8.734, 14.8], [11.268, 19.336, 14.655], [8.518, 18.72, 14.854], [17.277, 17.971, 14.849], [17.639, 11.011, 16.706], [14.983, 10.319, 16.765], [12.244, 9.639, 16.764], [9.594, 9.012, 16.726], [6.908, 8.375, 16.736], [16.952, 13.684, 16.727], [14.301, 13.058, 16.764], [11.564, 12.377, 16.763], [8.908, 11.685, 16.706], [16.246, 16.363, 16.736], [13.61, 15.713, 16.706], [10.938, 15.026, 16.727], [8.257, 14.32, 16.738], [15.61, 19.046, 16.726], [12.936, 18.36, 16.707], [10.3, 17.712, 16.738], [7.582, 17.039, 16.79], [15.95, 12.017, 18.691], [13.273, 11.347, 18.691], [10.596, 10.678, 18.691], [7.918, 10.009, 18.691], [16.62, 9.34, 18.691], [15.281, 14.694, 18.691], [12.604, 14.025, 18.691], [9.926, 13.355, 18.691], [7.249, 12.686, 18.691], [14.612, 17.371, 18.691], [11.934, 16.702, 18.691], [9.257, 16.033, 18.691], [17.958, 15.363, 18.691], [13.942, 8.67, 18.691], [11.265, 19.379, 18.691], [8.588, 18.71, 18.691], [17.289, 18.041, 18.691], [17.624, 11.013, 20.637], [14.946, 10.343, 20.637], [12.269, 9.674, 20.637], [9.592, 9.005, 20.637], [6.914, 8.336, 20.637], [16.954, 13.69, 20.637], [14.277, 13.021, 20.637], [11.6, 12.351, 20.637], [8.922, 11.682, 20.637], [16.285, 16.367, 20.637], [13.608, 15.698, 20.637], [10.93, 15.029, 20.637], [8.253, 14.359, 20.637], [15.616, 19.045, 20.637], [12.938, 18.375, 20.637], [10.261, 17.706, 20.637], [7.584, 17.037, 20.637]]}, "notes_on_the_results": {"warnings": ["With so narrow a gap in HSE06, the slab probably has next to none in r²SCAN, so the barrier means little.", "The ceramic itself would cleave for less than the work of adhesion, at 0.51 J/m².", "By PET-MAD's energies of known phases, these two would react, by 0.28 eV an atom. This is their contact before any new phase has grown."]}, "run_times": ["search of a film's placings with PET-MAD (140 atoms): 71 s on 16 vCPUs (AMD EPYC).", "r²SCAN+rVV10 relaxation of a slab, 5 runs (68 to 140 atoms): 36 to 1,653 s each on 16 vCPUs (AMD EPYC, Intel Xeon).", "r²SCAN+rVV10 levels of a slab (140 atoms): 120 s on 16 vCPUs (Intel Xeon)."]}